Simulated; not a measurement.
{"formula": "K2BaMo2O8", "space_group": "R-3m", "property": "band gap", "method": {"name": "HSE06, without phonons or spin–orbit coupling, but for the values that name the coupling", "program": "dft"}, "notes": ["HSE06's band edges were sought on its k-mesh, at points where the ground state's bands lie at or near their edges, and where its own levels pointed to a narrower gap. So a place that symmetry doesn't fix is usually taken from those bands, and is only rough.", "Coordinates of k are in the reciprocal axes of the conventional cell."], "values": {"band_gap_eV": 5.98, "gap_type": "indirect", "valence_top_at": "Γ", "conduction_bottom_at": "zone-boundary point k = (0.5, 0, 0.5)", "least_direct_gap_eV": 6.13, "least_direct_gap_at": "near k = (0.44, 0, 1.01)", "band_gap_with_spin_orbit_eV": 5.98}, "structure": {"cell": {"a": 5.999, "c": 21.411}, "sites": [["K", "6c", 0, 0, 0.1963], ["Ba", "3a", 0, 0, 0], ["Mo", "6c", 0, 0, 0.4041], ["O", "6c", 0, 0, 0.3217], ["O", "18h", 0.1613, 0.8387, 0.5694]], "relaxed_in": "r²SCAN", "starting_structure": "a calculated one from the Materials Cloud three-dimensional crystals database, as copied in the data set Massive Atomic Diversity"}, "ground_state": {"method": "r²SCAN", "program": "dft", "energy_above_hull_meV_per_atom": 0, "band_gap_eV": 4.89, "magnetic_order": "none"}, "notes_on_the_results": {"notes": ["Spin–orbit coupling doesn't change the gap in r²SCAN on this structure, and so is taken not to change HSE06's."], "on_the_method": {"known_error": "In our tests on 35 oxides of early transition metals to which it gave over 4 eV, HSE06's gap was always wider than the measured one, mostly an edge of absorption, by 1.0 eV on average."}}, "run_times": {"this_property": ["HSE06 single point with band energies (13 atoms, 25 k-points, bands at 4 k-points): 12 s on 16 vCPUs (AMD EPYC).", "r²SCAN+SOC single point with band energies (13 atoms, 50 k-points, with a search for the band edges over many further k-points): 7 s on 16 vCPUs (AMD EPYC).", "Together these used 5.1 vCPU-minutes.", "Of these, the runs added for a study of the band edges with spin–orbit coupling (methods run: r²SCAN+SOC) used 1.9 vCPU-minutes.", "A calculation may also rest on runs that weren't added for it."]}}